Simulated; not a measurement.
{"formula": "Zn3Fe2(SeO3)6", "space_group": "P2_1/c", "property": "Bader charges", "method": {"name": "r²SCAN+U (U = 2.5 eV on Fe), with Bader's analysis of the density", "program": "our DFT code", "known_error": "In our tests on over 100 crystals, our DFT code's and VASP's mean charges of an element differed by 0.01 e in the median, and by about 0.3 e at most, in perchlorates, where our DFT code's match a calculation with all the electrons."}, "notes": ["A Bader charge is not an oxidation state: in a salt it's usually smaller, and in an alloy it also counts how the atoms share the space.", "Our own script averages the atoms' charges, and gives any maximum of the density on a bond between two like atoms of a non-metal or metalloid to those atoms.", "The remaining notes are on the crystal's structure and ground state.", "In our tests on oxides, the gap in r²SCAN with a U missed measured ones by 0.5 eV on average, and was about as often too wide as too narrow.", "r²SCAN+U can choose the wrong magnetic order, or give one to a crystal that really has none."], "values": {"mean_charges_e": {"Zn": 1.41, "Fe": 1.98, "Se": 2.1, "O": -1.16}, "mean_basin_volumes_Å3": {"Zn": 10.2, "Fe": 7.8, "Se": 15.5, "O": 14.5}}, "structure": {"cell": {"a": 12.532, "b": 8.355, "c": 7.694, "beta": 96.36}, "sites": [["Zn", "2a", 0, 0, 0], ["Zn", "4e", 0.1216, 0.1011, 0.3826], ["Fe", "4e", 0.3282, 0.504, 0.1387], ["Se", "4e", 0.1048, 0.6805, 0.1827], ["Se", "4e", 0.2784, 0.0985, 0.0569], ["Se", "4e", 0.4543, 0.6986, 0.8631], ["O", "4e", 0.0007, 0.7396, 0.5449], ["O", "4e", 0.0257, 0.5274, 0.2409], ["O", "4e", 0.1634, 0.0422, 0.1414], ["O", "4e", 0.1759, 0.5885, 0.0318], ["O", "4e", 0.2516, 0.0191, 0.8556], ["O", "4e", 0.2509, 0.2006, 0.5138], ["O", "4e", 0.3669, 0.7308, 0.1951], ["O", "4e", 0.3864, 0.5307, 0.9131], ["O", "4e", 0.4507, 0.1135, 0.7532]], "relaxed_in": "r²SCAN+U (U = 2.5 eV on Fe)", "starting_structure": "a measured one from the Crystallography Open Database"}, "ground_state": {"method": "r²SCAN+U", "program": "our DFT code", "energy_above_hull_meV_per_atom": 0, "magnetic_order": "antiferromagnetic"}, "run_times": {"this_property": ["Our DFT code, r²SCAN+U single point with Bader charges (58 atoms, 60 k-points, spin-polarised): 6.1 min on 16 vCPUs (AMD EPYC)."]}}